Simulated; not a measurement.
{"formula": "Ca2Pt4Ga3Al", "space_group": "P-4m2", "property": "surface energy and work function", "of": {"face": "(1 0 0)", "terminations": ["CaPt2GaAl, with CaPt2Ga2 at 2.06 Å beneath it as cut", "CaPt2Ga2, with CaPt2GaAl at 2.06 Å beneath it as cut"]}, "method": {"name": "r²SCAN on a slab", "program": "dft", "known_error": "In our r²SCAN tests, work functions were 0.2 eV too low on average and up to 0.7 (37 faces of 16 crystals), and five elements' mean surface energies within 21% of measurement; compounds' are untested."}, "notes": ["The surface stress is rough: in our test on one face of a metal, it went from 0.8 to 1.9 N/m with the mesh and the thickness.", "The cut breaks 13.4 Ca–Pt (3.18 to 3.39 Å), 11.1 Ca–Ga (3.17 to 3.43 Å), 6.7 Pt–Ga (2.53 Å), 4.5 Ga–Al (2.92 Å), 4.5 Pt–Pt (2.92 Å), 2.2 Ca–Al (3.43 Å) and 2.2 Pt–Al (2.53 Å) bonds per nm², for the two new faces together.", "The slab's two sides differ, so its energy and stress are their means, and any pair of numbers is in the order of the terminations.", "The slab is bare and stoichiometric. A learned potential (PET-OMat) chose its cut and starting positions, from which r²SCAN relaxed it, with its middle held. A reconstruction may have been missed, and no other thickness was tried.", "The values leave out spin–orbit coupling."], "values": {"mean_surface_energy_J_per_m2": 1.24, "work_function_eV": [3.93, 3.88], "mean_tensile_surface_stress_averaged_over_directions_N_per_m": 1.2, "outer_atoms_move_out_from_slab_middle_A": [{"Ca": -0.1, "Pt": {"least": -0.21, "greatest": -0.03}, "Ga": 0.34, "Al": -0.06}, {"Ca": -0.1, "Pt": {"least": -0.22, "greatest": -0.07}, "Ga": {"least": 0.01, "greatest": 0.3}}]}, "structure": {"cell": {"a": 4.124, "c": 10.874}, "sites": [["Ca", "2g", 0, 0.5, 0.248], ["Pt", "1a", 0, 0, 0], ["Pt", "1b", 0.5, 0.5, 0], ["Pt", "2g", 0, 0.5, 0.6354], ["Ga", "1c", 0.5, 0.5, 0.5], ["Ga", "2g", 0, 0.5, 0.8658], ["Al", "1d", 0, 0, 0.5]], "relaxed_in": "r²SCAN", "starting_structure": "a calculated one from the Alexandria database", "slab": {"atoms": 30, "thickness_A": 12.4, "surface_cell": {"a": 4.12, "b": 10.87, "gamma": 90.0}}}, "ground_state": {"method": "r²SCAN", "program": "dft", "energy_above_hull_meV_per_atom": 0, "magnetic_order": "none"}, "run_times": {"this_property": ["The learned potential PET-OMat, first guess at the structure, which DFT may not use (10 atoms): 13 s on 4 vCPUs (AMD EPYC).", "The learned potential PET-OMat, screening and relaxations of candidate slabs, 4 runs (at most 112 atoms): from 24 s (1 face) to 4.7 min (13 faces) on 16 vCPUs, summing to 6.3 min.", "r²SCAN relaxation in a fixed cell, 4 runs (cell with vacuum): from 10 s (10 atoms, 81 k-points, 4 steps) to 2.1 min (30 atoms, 36 k-points, 6 steps) on 16 vCPUs, summing to 5.2 min.", "r²SCAN single point (10 atoms, 196 k-points, cell with vacuum): 2.1 min on 4 vCPUs (Intel Xeon).", "r²SCAN single point, 6 runs: from 36 s (10 atoms, 1,176 k-points) to 3.0 min (30 atoms, 70 k-points, cell with vacuum) on 16 vCPUs (Intel Xeon), summing to 8.9 min.", "Together these used 5.6 vCPU-hours.", "These runs were for 4 cuts of its faces together."]}}